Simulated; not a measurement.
{"formula": "CsH2F3", "space_group": "P2_12_12_1", "property": "elastic stiffness", "method": {"name": "r²SCAN, from the stresses under strains of about 1% with the atoms relaxed, at 0 K", "program": "dft", "known_error": "In our tests of r²SCAN on semiconductors and insulators without moments, the bulk modulus was typically 6% from the measured one (167 crystals), and the shear modulus 4%, mostly too high (57)."}, "notes": ["The constants are the independent ones, in Voigt's notation, with x along a and y in the plane of a and b.", "The first three moduli are a polycrystal's, as Hill's means of Reuss's and Voigt's bounds, and they give the sound speeds and the Debye temperature. The hydrostatic bulk modulus is a single crystal's, in the limit of zero pressure. The minimum conductivity is Cahill's estimate of what vibrations alone would carry in the same solid fully disordered, at high temperature, and isn't the crystal's.", "An elastically stable crystal can still have unstable vibrations.", "The remaining notes are on the crystal's structure and ground state.", "The gap of a halide in r²SCAN is typically 25 to 35% too narrow, by our tests."], "caution": "Some of these results are doubtful; see the notes after them.", "structure": {"cell": {"a": 7.399, "b": 9.014, "c": 11.399}, "sites": [["Cs", "4a", 0.0182, 0.1446, 0.3898], ["Cs", "4a", 0.0228, 0.2159, 0.8407], ["H", "4a", 0.0229, 0.235, 0.1158], ["H", "4a", 0.038, 0.4105, 0.5589], ["H", "4a", 0.2034, 0.4795, 0.3811], ["H", "4a", 0.2122, 0.0036, 0.1281], ["F", "4a", 0.0643, 0.8725, 0.8896], ["F", "4a", 0.077, 0.8086, 0.4005], ["F", "4a", 0.1587, 0.1446, 0.1373], ["F", "4a", 0.1724, 0.4624, 0.4972], ["F", "4a", 0.236, 0.0993, 0.6257], ["F", "4a", 0.236, 0.4888, 0.2963]], "relaxed_in": "r²SCAN", "starting_structure": "a calculated one from the Materials Project"}, "values": {"bulk_modulus_GPa": 10.6, "shear_modulus_GPa": 3.9, "young_modulus_GPa": 10.4, "poisson_ratio": 0.34, "elastically_stable": true, "elastic_constants_GPa": {"C11": 27.9, "C12": 12.7, "C13": 13.4, "C22": 15.4, "C23": 4.6, "C33": 13.1, "C44": 3.4, "C55": 4.6, "C66": 4.4}, "density_g_per_cm3": 3.35, "hydrostatic_bulk_modulus_GPa": 8.2, "bulk_modulus_bounds_GPa": [8.2, 13.1], "shear_modulus_bounds_GPa": [3.6, 4.2], "universal_anisotropy_index": 1.4, "bulk_over_shear_modulus": 2.73, "young_moduli_along_x_y_z_GPa": [9.6, 9.3, 6.4], "linear_compressibilities_along_x_y_z_per_TPa": [-41.8, 71.3, 94.0], "longitudinal_sound_speed_km_per_s": 2.17, "transverse_sound_speed_km_per_s": 1.08, "mean_sound_speed_km_per_s": 1.21, "debye_temperature_K": 143, "minimum_lattice_thermal_conductivity_W_per_m_K": 0.38}, "ground_state": {"method": "r²SCAN", "program": "dft", "energy_above_hull_meV_per_atom": 0, "magnetic_order": "none"}, "notes_on_the_results": {"notes": ["The crystal is so anisotropic that its polycrystal's bulk modulus, and what follows from that, is only a rough guide."]}, "run_times": {"this_property": ["r²SCAN relaxation in a fixed cell for the elastic constants, 7 runs (48 atoms, 24 k-points): from 35 s (5 steps) to 62 s (6 steps) on 16 vCPUs (AMD EPYC), summing to 5.3 min."]}}